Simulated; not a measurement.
{"formula": "Cu2AuZn", "space_group": "P4/mmm", "property": "plasma frequency and Fermi velocity", "method": {"name": "r²SCAN", "program": "The DFT code and BoltzTraP2 26.3.1", "known_error": "In our tests on 28 metals, its plasma frequencies missed the measured ones by 13% in the median and were mostly too high, most of all in the magnets Fe and FeSn, at 1.7 and 2.6 times the measured."}, "notes": ["BoltzTraP2 interpolated the bands from 322 irreducible k-points. The sums over the Fermi surface are at 300 K, without spin–orbit coupling. The plasma frequency is Drude's, unscreened. All electrons are taken to have one mean free path λ, which isn't calculated. Correlations that make electrons heavier are left out."], "structure": {"cell": {"a": 3.795, "c": 3.759}, "sites": [["Cu", "2e", 0, 0.5, 0.5], ["Au", "1a", 0, 0, 0], ["Zn", "1c", 0.5, 0.5, 0]], "relaxed_in": "r²SCAN", "starting_structure": "a calculated one from the Alexandria database"}, "values": {"plasma_frequency_eV": 8.55, "rms_fermi_velocity_1e5_m_per_s": 11.6, "resistivity_times_mean_free_path_1e-16_ohm_m2": 8.0, "lowest_plasma_frequency_eV": 8.16, "highest_plasma_frequency_eV": 8.74, "resistivity_times_mean_free_path_along_best_axis_1e-16_ohm_m2": 7.85, "resistivity_times_mean_free_path_along_worst_axis_1e-16_ohm_m2": 8.33}, "ground_state": {"method": "r²SCAN", "program": "dft", "energy_above_hull_meV_per_atom": 0, "magnetic_order": "none"}, "notes_on_the_results": {"notes": ["The plasma frequency is 8.74 eV in the ab plane and 8.16 along c, with a root mean square of 8.55. On their own k-mesh, these sums have 0.28 states per eV and atom at the Fermi level.", "The resistivity times λ is 7.85 × 10⁻¹⁶ Ω m² in the ab plane and 8.33 along c, with a harmonic mean of 8.00."]}, "run_times": {"this_property": ["r²SCAN single point with band energies, 3 runs (4 atoms, 864 k-points): from 11 s (bands at 320 k-points) to 16 s (bands at 135 k-points) on 4 vCPUs, summing to 40 s.", "BoltzTraP2, band interpolation and Boltzmann transport, 2 runs (4 atoms, 3 bands): 5 s (322 irreducible k-points) and 6 s (135 irreducible k-points) on 4 vCPUs (AMD EPYC).", "Together these used 3.4 vCPU-minutes."]}}